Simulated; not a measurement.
{"formula": "Cd5ZnO6", "space_group": "C2/m", "property": "electric field gradients and quadrupole couplings", "method": {"name": "r²SCAN", "program": "dft", "known_error": "In our tests on 74 crystals, 83 quadrupole couplings of various elements lay typically 10% from the measured ones, and within 25% four times in five, though small ones can be far off."}, "notes": ["The gradients are for atoms at rest. Vzz is the tensor's principal value of largest size. A coupling is the size of eQVzz/h, for the isotope's tabulated quadrupole moment Q (Stone, IAEA, INDC(NDS)-0833, 2021). A site's number counts its element's sites in the structure's order.", "The remaining notes are on the crystal's structure and ground state.", "The gap of an oxide of Zn, Cd, In or tetravalent Sn in r²SCAN is often half the real one."], "caution": "Some of these results are doubtful; see the notes after them.", "structure": {"cell": {"a": 5.679, "b": 9.861, "c": 5.672, "beta": 109.41}, "sites": [["Cd", "2a", 0, 0, 0], ["Cd", "4g", 0, 0.334, 0], ["Cd", "4h", 0, 0.1668, 0.5], ["Zn", "2d", 0, 0.5, 0.5], ["O", "4i", 0.2675, 0, 0.7306], ["O", "8j", 0.2413, 0.3411, 0.7446]], "relaxed_in": "r²SCAN", "starting_structure": "a calculated one from the Alexandria database"}, "values": {"sites": {"Cd1": {"Vzz_1e21_V_per_m2": 9.01, "asymmetry": 0.35}, "Cd2": {"Vzz_1e21_V_per_m2": -3.75, "asymmetry": 0.17}, "Cd3": {"Vzz_1e21_V_per_m2": 2.07, "asymmetry": 0.09}, "Zn": {"Vzz_1e21_V_per_m2": -2.64, "asymmetry": 0.16, "Vzz_axis": "towards a neighbouring O", "isotope": "67Zn", "quadrupole_coupling_size_MHz": 7.8, "highest_NQR_line_MHz": 2.33}, "O1": {"Vzz_1e21_V_per_m2": -0.64, "asymmetry": 0.29, "isotope": "17O", "quadrupole_coupling_size_MHz": 0.394, "highest_NQR_line_MHz": 0.116}, "O2": {"Vzz_1e21_V_per_m2": -0.46, "asymmetry": 0.86, "isotope": "17O", "quadrupole_coupling_size_MHz": 0.284, "highest_NQR_line_MHz": 0.077}}}, "ground_state": {"method": "r²SCAN", "program": "dft", "energy_above_hull_meV_per_atom": 43, "magnetic_order": "none"}, "notes_on_the_results": {"notes": ["Where the asymmetry is near 1, Vzz's sign and axis say little."]}, "run_times": {"this_property": ["r²SCAN single point with electric field gradients (12 atoms, 294 k-points): 13 s on 4 vCPUs (AMD EPYC)."]}}